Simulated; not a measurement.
{"formula": "ScTaO4", "space_group": "P2/c", "property": "relaxed structure and formation energy", "method": {"name": "r²SCAN", "program": "dft", "known_error": "On oxides and halides in our tests, it missed measured formation enthalpies by 0.07 eV per atom and volumes by 1% on average. Its competing phases and elements may have used one too. Put on one zero, their energies agreed within 0.13 meV per atom in nine of ten, but about one magnetic run in fifty ended in another state."}, "notes": ["A learned potential took the relaxation's first steps, and DFT finished it. No distortion of lower symmetry was looked for, except any that an order of spins or orbitals brings, so the crystal may be unstable against one.", "The values with spin–orbit coupling rest on a further run, with no atom moved. All the others leave it out.", "The hull is built from a list of measured and predicted phases of these elements, in the same method. Most of those were relaxed by a learned potential and then loosely by DFT, which in a few left the potential's cell as it was.", "In our tests the cohesive energies of 22 transition metals missed by 0.4 eV per atom on average, and a compound carries its elements' errors in proportion.", "A label such as O1 counts that element's sites, in the structure's order.", "The formation energy is relative to hcp Sc (ferromagnetic in r²SCAN, unlike the real metal; the moments lower that metal by about 40 meV per Sc atom), bcc Ta and O₂ molecules.", "In a wide-gap oxide of Ti, V, Nb, Ta, Mo or W, the gap in r²SCAN is typically 0 to 15% below the measured edge of absorption, by our tests."], "caution": "Some of these results are doubtful; see the notes after them.", "values": {"formation_energy_eV_per_atom": -3.481, "energy_above_hull_meV_per_atom": 0, "cohesive_energy_eV_per_atom": 7.37, "band_gap_eV": 4.66, "gap_is_direct": true, "least_direct_gap_eV": 4.66, "density_g_per_cm3": 6.89, "volume_Å3_per_atom": 11.64, "magnetic_order": "none", "formation_energy_with_spin_orbit_eV_per_atom": -3.479, "band_gap_with_spin_orbit_eV": 4.65, "least_direct_gap_with_spin_orbit_eV": 4.65, "dimensions_of_bonding": 3, "is_polar": false, "nearest_neighbours_Å": {"Ta–O": 1.89, "Sc–O": 2.08}, "neighbours": {"Sc": "6 O (2 at 2.08, 2 at 2.10 and 2 at 2.18 Å) [ScO₆ octahedron, angles 80 to 107°]", "Ta": "6 O (2 at 1.89, 2 at 1.98 and 2 at 2.14 Å) [TaO₆ octahedron, uneven bonds, angles 75 to 103°]", "O1": "1 Ta at 1.89 Å and 2 Sc at 2.10 and 2.18 Å", "O2": "2 Ta at 1.98 and 2.14 Å and 1 Sc at 2.08 Å"}, "shortest_distances_of_other_pairs_Å": {"Sc–Sc": 3.25, "Ta–Ta": 3.26, "Sc–Ta": 3.56}, "lowest_mixture_of_other_formulas": [{"formula": "Ta2O5", "space_group": "C2/c", "share_of_atoms": 0.583, "formation_energy_eV_per_atom": -3.09, "structure_is_by_analogy": true}, {"formula": "Sc2O3", "space_group": "Ia-3", "share_of_atoms": 0.417, "formation_energy_eV_per_atom": -3.857, "structure_is_from": "the Materials Project"}], "energy_above_that_mixture_meV_per_atom": -71}, "structure": {"cell": {"a": 4.806, "b": 5.69, "c": 5.111, "beta": 91.41}, "sites": [["Sc", "2e", 0, 0.177, 0.25], ["Ta", "2f", 0.5, 0.6777, 0.25], ["O", "4g", 0.2358, 0.1159, 0.5944], ["O", "4g", 0.2824, 0.3932, 0.0646]], "relaxed_in": "r²SCAN", "before_relaxation": {"source": "a calculated one from the Materials Project", "space_group": "P2/c", "cell": {"a": 4.817, "b": 5.698, "c": 5.123, "beta": 91.41}, "sites": [["Sc", "2e", 0, 0.1769, 0.25], ["Ta", "2f", 0.5, 0.6774, 0.25], ["O", "4g", 0.2356, 0.1158, 0.5948], ["O", "4g", 0.2829, 0.3934, 0.0649]]}}, "notes_on_the_results": {"notes": ["Through its 6 O, Sc shares edges with 2 Sc, and corners with 8 Ta. Through its 6 O, Ta shares edges with 2 Ta, and corners with 8 Sc.", "Learned potentials relaxed some other structures of this formula and put them higher, and DFT didn't calculate them, so one may still be lower. The nearest is in space group C2/c, and is estimated to lie about 50 meV per atom higher.", "The relaxed crystal is itself among the listed phases, one from the Materials Project, and the Materials Project or the COD lists a sample in its space group.", "No moments survive from a start with parallel spins.", "The band gap is direct, at a point near k = (0.04, 0.03, 0). Here k is in the reciprocal axes of the conventional cell."]}, "run_times": {"relaxation_and_ground_state": ["r²SCAN single point, 3 runs (12 atoms): from 4 s (48 k-points) to 10 s (300 k-points) on 4 vCPUs (Intel Xeon 6975P-C), summing to 23 s.", "r²SCAN relaxation (12 atoms, 72 k-points, 6 steps): 11 s on 4 vCPUs (Intel Xeon Platinum 8375C).", "r²SCAN single point with band energies, 3 runs (12 atoms, 72 k-points): from 5 s (bands at 35 k-points) to 9 s (bands at 147 k-points) on 4 vCPUs (AMD EPYC), summing to 22 s.", "r²SCAN+SOC single point with band energies (12 atoms, 48 k-points, bands at 17 k-points): 22 s on 4 vCPUs (Intel Xeon Platinum 8488C).", "Together these used 5.2 vCPU-minutes."]}}